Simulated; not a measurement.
{"material": "AlN with Sb on 8.33% of the cation sites, stress-free", "series": ["AlN with 4 X on cation sites, in a cell of 48 formula units, stress-free: the element X changes", "AlN with n Sb on cation sites, in a cell of 48 formula units, stress-free: the number n changes"], "method": "Plane-wave PAW DFT in our DFT code, with static nuclei, in a neutral periodic cell of 48 formula units, Al44Sb4N48. Structures were searched with the learned potential PET-MAD, which also proposed the steps, and relaxed on r²SCAN+rVV10's forces at the k-point (¼, ¼, ¼). Values in r²SCAN, PBEsol and LDA are each relaxed again in that functional, on its own lattice, and HSE06's are single points on the r²SCAN+rVV10 structures. Energies, gaps and charges are taken on four k-points that include Γ, after a search for lower electronic states, which also tries spin in the main method, and in the others if the gap is narrow. A gap is between the last filled and the first empty level there, a defect's included. The smooth cutoff is centred at 570 eV, or 510 eV in HSE06. The cell's size and c/a are free, and it keeps its hexagonal shape. The cations are in one fixed quasi-random arrangement. Coordinations are Hoppe's effective ones, with their weighted bond lengths. The dopants' and vacancies' sites aren't searched again in the reversed state, so it can differ in energy. Uniform reversal is a climbing elastic band on which the columns of atoms along c are held in step. The atoms are otherwise free. A barrier is its top over the starting state. That top wasn't tested for a second unstable direction, so a lower way may lie beside it. The polarisation is half the charge that a reversal moves along c, by Berry phases. Those phases, and the images' and the reversed state's energies, are at (¼, ¼, ¼). The steepest slope is the field along c at which the band's own path would run downhill throughout. Nothing is relaxed in a field, so it only estimates the intrinsic coercive field. Real films switch by nuclei and moving walls, at lower fields. The free path holds no atoms, and its barrier depends on the cell's size. It was searched with PET-MAD, on which its way between the saddles rests. The other methods have only the saddle that is highest in the main one.", "known_errors": ["The checks against measurements give mean differences, for r²SCAN+rVV10 unless another method is named. Our marks were set beforehand. A value's is in brackets, and changes between compositions or stresses have to be within 50% of their size, with 80% going the right way.", "The polarisation, against the remanent one of AlScN, AlBN, AlYN, AlGdN, GaScN and ZnMgO films: 7% off on 15 values (mark 10%); the changes are 37% off; 6 of 6 go the right way. This met our marks.", "The steepest slope of a uniform reversal's energy against its polarisation, in stress-free cells, against alloy films' coercive fields: 4.0 times as large on 9 values (mark 50%). This missed our marks. In clamped AlScN it's 6 times. Films switch by nuclei and moving walls.", "That slope's relative changes, against those of coercive fields: the changes are 39% off; 12 of 14 go the right way. This met our marks.", "Barriers have no measured values. Other dopants weren't checked, nor the effects of vacancies.", "VASP's r²SCAN+rVV10 differs by 1% on 6 barriers (of 228 meV per formula unit on average).", "In undoped crystals, on 24 barriers (of 409 meV per formula unit on average), the differences from the RPA are 3% for r²SCAN+rVV10, 4% for r²SCAN, 8% for PBEsol, 4% for LDA and 2% for HSE06.", "The free path is searched twice, the second time harder, and the lower sound one is kept. ", "Our DFT code warns that the Berry phases' mesh is coarse, but 2×2×4 k-points changed 7 polarisations by 0.2% at most.", "Another quasi-random arrangement of the dopants changed 12 uniform barriers by 4% on average, and 19 meV per formula unit at most."], "doubts": ["Some of these results are doubtful; see the notes after them."], "starting_state": {"r²SCAN+rVV10": {"a_A": 3.141, "c_A": 5.092, "c_over_a": 1.621, "mean_u": 0.3892, "least_and_most_buckling_of_a_column_A": [0.08, 0.65], "volume_per_cation_site_A3": 21.75, "by_element": {"Al": {"coordination": 4.0, "bond_A": 1.903, "bader_charge_e": 2.5}, "Sb": {"coordination": 3.2, "bond_A": 2.114, "bader_charge_e": 1.48}, "N": {"coordination": 3.9, "bond_A": 1.911, "bader_charge_e": -2.41}}}, "gap_eV": {"r²SCAN+rVV10": 1.44, "HSE06": 1.88}}, "uniform_reversal": {"by the layered hexagonal structure": {"motion": "Each buckled layer flattens, and buckles the other way.", "barrier_meV_per_formula_unit": null, "no_polarisation": {"r²SCAN+rVV10": "The Berry phase's branch couldn't be followed from one image to the next.", "r²SCAN": "The Berry phase's branch couldn't be followed from one image to the next.", "PBEsol": "The gap falls under 0.15 eV on this route.", "LDA": "The gap falls under 0.15 eV on this route."}, "reversed_state's_energy_meV_per_formula_unit": {"r²SCAN+rVV10": 3.0, "r²SCAN": 0.9, "PBEsol": -0.7, "LDA": -0.9}, "r²SCAN+rVV10": {"images": {"energy_meV_per_formula_unit": [0.0, 15.7, 22.7, 48.4, 77.4, 118.3, 173.5, 223.7, 259.6, 286.2, 299.1, 303.8, 294.2, 258.3, 199.2, 128.6, 66.8, 23.8, 5.9, 3.3, 3.9, 3.0], "largest_force_left_eV_per_A": 2.36}}, "top": {"r²SCAN+rVV10": {"a_A": 3.346, "c_A": 4.268, "c_over_a": 1.276, "mean_u": 0.5098, "least_and_most_buckling_of_a_column_A": [-0.2, 0.17], "volume_per_cation_site_A3": 20.68, "by_element": {"Al": {"coordination": 4.4, "bond_A": 1.945, "bader_charge_e": 2.52}, "Sb": {"coordination": 4.1, "bond_A": 2.174, "bader_charge_e": 1.55}, "N": {"coordination": 4.3, "bond_A": 1.952, "bader_charge_e": -2.44}}}, "gap_eV": {"r²SCAN+rVV10": 0.96, "HSE06": 1.49}}}}, "lowest_free_path_found": {"search": "PET-MAD relaxed 10 paths, towards 1 reversed state. The one that was kept, by its r²SCAN+rVV10 top, began as the route by the layered hexagonal structure, taken by single columns. It has 20 high summits in PET-MAD, of which r²SCAN+rVV10 refined 5.", "barrier_meV_per_formula_unit": {"r²SCAN+rVV10": 82.5, "HSE06": 76.2}, "PET-MAD": {"deepest_well_on_the_way_under_both_polar_states_meV_per_formula_unit": 23}, "r²SCAN+rVV10": {"barrier_eV_per_cell": 3.96, "columns_at_the_top": {"under a fifth of the way": 16, "on their way": 2, "over four fifths of the way": 6}}, "top": {"r²SCAN+rVV10": {"a_A": 3.142, "c_A": 5.164, "c_over_a": 1.643, "mean_u": 0.4485, "least_and_most_buckling_of_a_column_A": [-0.78, 0.69], "volume_per_cation_site_A3": 22.08, "by_element": {"Al": {"coordination": 4.0, "bond_A": 1.898, "bader_charge_e": 2.5}, "Sb": {"coordination": 3.1, "bond_A": 2.079, "bader_charge_e": 1.43}, "N": {"coordination": 3.8, "bond_A": 1.905, "bader_charge_e": -2.41}}}, "gap_eV": {"r²SCAN+rVV10": 0.92, "HSE06": 1.51}}}, "changes": {"from": "AlN, stress-free", "the barrier on the lowest free path found, in meV per formula unit": {"r²SCAN+rVV10": -12.5, "HSE06": -15.8, "methods_agree_on_the_sign": "yes among these, but there is no value in r²SCAN, PBEsol and LDA"}}, "notes_on_the_results": {"doubts": ["A force of 0.65 eV/Å is left in the top of the route by the layered hexagonal structure, so its energy isn't given.", "In r²SCAN, PBEsol and LDA, the top of the route by the layered hexagonal structure didn't settle, so it has no value there.", "In images of the route by the layered hexagonal structure, our DFT code warned of changed_order.", "r²SCAN+rVV10 found no saddle near the free path's top, which was only relaxed across PET-MAD's path, and wasn't relaxed in other functionals.", "The free path's top lies at 2.56 eV a cell in PET-MAD and 3.95 in r²SCAN+rVV10, where an atom has moved 0.56 Å from the path. So the search is a poor guide here, and it wasn't tested that this saddle still joins the two states."]}, "run_times": ["one route's r²SCAN+rVV10 relaxations and elastic bands in our DFT code, with starts and steps from PET-MAD (96 atoms): 7,954 s on 8 vCPUs (Intel Xeon).", "a search for paths with PET-MAD, and its r²SCAN+rVV10 saddles in our DFT code, 2 runs (96 atoms): 3,512 to 4,716 s each on 16 vCPUs (AMD EPYC).", "r²SCAN+rVV10 single points in our DFT code, with a search for lower electronic states and Bader charges (96 atoms): 518 s on 8 vCPUs (AMD EPYC 9755).", "the phases, bands and saddle relaxed again in r²SCAN, in our DFT code, with steps from PET-MAD (96 atoms): 8,945 s on 8 vCPUs (AMD EPYC 9755).", "r²SCAN single points in our DFT code, with a search for lower electronic states (96 atoms): 222 s on 8 vCPUs (AMD EPYC 9755).", "the phases, bands and saddle relaxed again in PBEsol, in our DFT code, with steps from PET-MAD (96 atoms): 4,468 s on 8 vCPUs (AMD EPYC).", "PBEsol single points in our DFT code, with a search for lower electronic states (96 atoms): 857 s on 8 vCPUs (Intel Xeon).", "the phases, bands and saddle relaxed again in LDA, in our DFT code, with steps from PET-MAD (96 atoms): 4,354 s on 8 vCPUs (AMD EPYC).", "LDA single points in our DFT code, with a search for lower electronic states (96 atoms): 347 s on 8 vCPUs (AMD EPYC).", "HSE06 single points in our DFT code, with a search for lower electronic states (96 atoms): 87 s on one H100.", "r²SCAN+rVV10 single points in our DFT code, with a search for lower electronic states and Berry phases (96 atoms): 819 s on 8 vCPUs (AMD EPYC).", "r²SCAN single points in our DFT code, with a search for lower electronic states and Berry phases (96 atoms): 1,935 s on 8 vCPUs (AMD EPYC 9755).", "PBEsol single points in our DFT code, with a search for lower electronic states and Berry phases (96 atoms): 1,330 s on 8 vCPUs (AMD EPYC 9755).", "LDA single points in our DFT code, with a search for lower electronic states and Berry phases (96 atoms): 1,088 s on 8 vCPUs (AMD EPYC)."]}